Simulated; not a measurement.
{"formula": "Np", "space_group": "Pnma", "property": "electron–phonon coupling and superconductivity", "method": {"name": "Harmonic phonons and their coupling to the electrons by linear response in r²SCAN, without spin–orbit coupling, and then the isotropic Eliashberg equations, with an assumed μ* of 0.13, the conventional value (arXiv:cond-mat/9604124), which we take at the phonons' root mean square energy", "program": "dft", "known_error": "In our tests on 39 superconductors it gave 0.3 to 5.5 times the measured transition temperature, and typically 1.3 times, on 20 its λ was typically 1.5 times the value inferred from experiment, and a few metals that hardly superconduct, or don't, got transitions of up to 12 K, but no crystal in those tests has f electrons among its bands. None of those had U or a heavier element."}, "notes": ["The mesh of phonons stands for a supercell 11 Å wide. The electrons' smearing of 0.4 eV, with which the phonons were calculated, can hide a weak charge-density wave. For the sums over the Fermi surface, the phonons and their coupling were interpolated onto a much denser mesh.", "With an eighth of the points on the mesh for the Fermi surface, λ comes out within 1%, and the transition within 0.1 K. The full mesh's density of states is within 3% of the converged one. The phonons' own mesh wasn't refined. At q = (0.5, 0, 0), q = (0.5, 0, 0.5), q = (0.5, 0.5, 0) and q = (0.5, 0.5, 0.5) in the reciprocal axes of the cell that is given, where a distortion would double the primitive cell, the phonons are merely interpolated, so an instability there could be missed.", "r²SCAN treats the f electrons of Np as ordinary band electrons, which is wrong where they are nearly localised. Their repulsion, which is left out, makes them heavier, and can break pairs or bind them without phonons, so the real heat capacity and transition may be quite different. Spin–orbit coupling is left out, which may matter with Np.", "Our own script gets the gap at 0 K, which is Δ and not 2Δ, from the isotropic transition by Mitrović's fit, the coherence length from that gap, and the penetration depth from λ and the plasma energy, as means over directions for a crystal without defects.", "The remaining notes are on the crystal's structure and ground state.", "DFT can miss strong correlation in the 5f bands of neptunium, so the real states at the Fermi level may be quite different."], "caution": "The crystal's structure or ground state is in some doubt; see the notes after the results.", "values": {"electron_phonon_coupling_lambda": 0.5, "three_lowest_branches_share_of_lambda_percent": 18, "most_strongly_coupled_share_of_the_zone_that_gives_half_of_lambda_percent": 46, "superconducting_temperature_K": 1.0, "superconducting_temperature_at_other_mu_star_K": {"0.10": 1.7, "0.16": 0.51}, "superconducting_temperature_anisotropic_K": 1.1, "superconducting_temperature_by_mcmillans_formula_K": 1.1, "superconducting_temperature_by_allen_and_dynes_formula_K": 1.1, "superconducting_gap_meV": 0.15, "gap_spread_percent": 48, "london_penetration_depth_nm": 96, "coherence_length_nm": 130, "sommerfeld_coefficient_with_phonon_enhancement_mJ_per_K2_per_mol_of_formula_units": 7.6, "states_of_both_spins_at_fermi_level_per_eV_per_atom": 2.15, "plasma_energy_eV": 2.5, "root_mean_square_fermi_speed_1e6_m_per_s": 0.14, "coupling_weighted_logarithmic_mean_phonon_energy_meV": 13, "coupling_weighted_root_mean_square_phonon_energy_meV": 15, "lambda_times_mean_square_phonon_energy_meV2": 110, "phonon_energy_below_which_half_of_lambda_lies_meV": 13, "highest_phonon_energy_meV": 25}, "measured": ["The measured resistivity is 122 μΩ cm, at 295 K (quoted by Wikipedia).", "A measured resistivity includes scattering by defects, and in a magnet by spins.", "Measured: Sommerfeld coefficient 14 mJ/(K²·mol of atoms).", "Measured: Sommerfeld coefficient 12.4 mJ/(K²·mol of atoms)."], "structure": {"cell": {"a": 6.581, "b": 4.632, "c": 4.769}, "sites": [["Np", "4c", 0.0491, 0.25, 0.2234], ["Np", "4c", 0.319, 0.25, 0.8704]], "relaxed_in": "r²SCAN", "starting_structure": "a measured one from the Crystallography Open Database"}, "ground_state": {"method": "r²SCAN", "program": "dft", "energy_above_hull_meV_per_atom": 0, "magnetic_order": "none"}, "notes_on_the_results": {"notes": ["The anisotropic transition temperature is from equations that let the gap vary over the Fermi surface, and follow the density of states away from the Fermi level. At a quarter of that temperature, the middle 90% of the states at the Fermi level have gaps of 0.13 to 0.21 meV, a spread of 48% of their mean.", "The remaining notes are on the crystal's structure and ground state.", "Its volume ends 5% smaller than in the measured structure from which it began, which is beyond the usual error."]}, "run_times": {"this_property": ["r²SCAN single point, 2 runs (8 atoms): 24 s (72 k-points) and 1.8 min (640 k-points) on 4 vCPUs (Intel Xeon).", "r²SCAN relaxation (8 atoms, 240 k-points, 4 steps): 42 s on 16 vCPUs (Intel Xeon).", "r²SCAN DFPT electron–phonon coupling with its ground state, Boltzmann resistivity and Eliashberg equations (8 atoms, 216 k-points, 8-point q-mesh, 4,096-point fine k- and q-mesh): 70 min on 60 vCPUs (Intel Xeon).", "Together these used 71 vCPU-hours."]}}